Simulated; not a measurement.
{"formula": "Sc5Co2Au", "space_group": "I4/mcm", "property": "Mössbauer parameters", "of": {"nucleus": "197Au"}, "method": {"name": "r²SCAN", "program": "dft", "known_error": "Those of linear gold(I) were 11 to 38% too small, and those of square-planar gold(III) up to 1.9 mm/s off, most of all where the measured one is near zero."}, "notes": ["Spin–orbit coupling is left out, which can move the gradients at and beside Au. In our tests it moved some heavy elements' by next to nothing, and Bi's in Bi₂Se₃ by over half.", "The line was fitted to shifts from −1.47 to +2.45 mm/s, so one outside that range may be further off.", "The remaining notes are on the crystal's structure and ground state.", "r²SCAN puts the magnetic metals Cr, Fe and Co too low in energy beside many of their compounds, so one that has been made can seem unstable, most of all where that element is among its competing phases."], "values": {"sites": {"Au": {"isomer_shift_mm_per_s": null, "quadrupole_splitting_mm_per_s": 0.03}}}, "structure": {"cell": {"a": 6.855, "c": 12.868}, "sites": [["Sc", "4c", 0, 0, 0], ["Sc", "16l", 0.1729, 0.6729, 0.1378], ["Co", "8h", 0.3798, 0.8798, 0], ["Au", "4a", 0, 0, 0.25]], "relaxed_in": "r²SCAN", "starting_structure": "a calculated one from the Alexandria database"}, "ground_state": {"method": "r²SCAN", "program": "dft", "energy_above_hull_meV_per_atom": 60, "magnetic_order": "none"}, "notes_on_the_results": {"notes": ["The parameters are for atoms at rest. Velocities are for the γ ray of 77.3 keV. The splitting has the sign of eQVzz, for the ground level's tabulated quadrupole moment Q of +547 mb (Stone, IAEA, INDC(NDS)-0833, 2021).", "At Au the isomer shift comes out as +6.62 mm/s.", "At Au, a coarser mesh of k-points changes the quadrupole splitting by 0.02 mm/s.", "So its gradient, in 10²¹ V/m², isn't given as a value: Vzz = +0.30 along c (towards a neighbouring Sc) and η = 0.", "By Löwdin's projections in the DFT code, Au's d orbitals hold 9.55 electrons, and dxy + dx²−y² − (dxz + dyz)/2 − dz² is +0.01, with z along the axis of Vzz. These counts move charge from anions to cations, so they compare only between sites with like neighbours, and to about 0.03 electron. A positive imbalance makes Vzz more positive, but uneven p orbitals, which aren't counted, often outweigh it.", "The isomer shift is against a source in Pt, from the density at the nucleus by a straight line that is fitted to the measured shifts of 12 sites. It misses those by nearly a fifth of their range, so the shift isn't given as a value."]}, "run_times": {"this_property": ["r²SCAN single point with electric field gradients (16 atoms, 800 k-points): 2.0 min on 4 vCPUs (Intel Xeon).", "r²SCAN single point with electric field gradients on a coarser k-mesh as a check (16 atoms, 288 k-points): 72 s on 4 vCPUs (Intel Xeon).", "r²SCAN single point (16 atoms, 288 k-points): 44 s on 4 vCPUs (AMD EPYC).", "Together these used 16 vCPU-minutes."]}}